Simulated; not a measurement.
{"formula": "C38H12F10N4", "space_group": "P-1", "property": "relaxed structure and formation energy", "method": {"name": "r²SCAN+rVV10", "program": "dft", "known_error": "On molecular and organic crystals with hydrogen in our tests, none with a Hubbard U, it put 14 formation energies 0.1 eV per atom below their measured enthalpies, and made volumes 5% too small, on average. Its competing phases and elements may have used any of our builds. Put on one zero, their energies agreed within 0.13 meV per atom in nine of ten, but about one magnetic run in fifty ended in another state."}, "notes": ["The hull is built from a list of measured and predicted phases of these elements, in the same method. Most of those were relaxed by a learned potential and then loosely by DFT, which in a few left the potential's cell as it was.", "The cohesive energy is relative to free atoms, and not to free molecules.", "An organic compound can lie far above the hull and still keep, since its bonds change only over high barriers.", "The groups are judged by their atoms' distances, and leave out bonds to metals.", "A label such as C1 counts that element's sites, in the structure's order.", "The formation energy is relative to graphite, H₂ molecules, N₂ molecules and F₂ molecules.", "Our list of phases has no other structure of this formula, so none was compared."], "caution": "Some of these results are doubtful; see the notes after them.", "structure": {"cell": {"a": 6.646, "b": 8.174, "c": 13.058, "alpha": 81.39, "beta": 75.68, "gamma": 84.1}, "sites": [["C", "2i", -0.0026, 0.2204, 0.1872], ["C", "2i", 0.0087, 0.655, 0.3325], ["C", "2i", 0.0119, 0.7642, 0.4921], ["C", "2i", 0.0341, 0.3105, 0.0857], ["C", "2i", 0.0661, 0.0541, 0.2029], ["C", "2i", 0.0911, 0.3147, 0.5649], ["C", "2i", 0.1381, 0.236, 0.9964], ["C", "2i", 0.1748, 0.9781, 0.1149], ["C", "2i", 0.2071, 0.0702, 0.0119], ["C", "2i", 0.2098, 0.7008, 0.285], ["C", "2i", 0.2146, 0.8077, 0.4479], ["C", "2i", 0.2746, 0.8147, 0.0975], ["C", "2i", 0.3029, 0.6814, 0.171], ["C", "2i", 0.3116, 0.7747, 0.3453], ["C", "2i", 0.3495, 0.8286, 0.9822], ["C", "2i", 0.4046, 0.525, 0.1513], ["C", "2i", 0.4246, 0.3949, 0.2342], ["C", "2i", 0.4873, 0.7421, 0.8108], ["C", "2i", 0.4906, 0.4609, 0.0526], ["H", "2i", 0.0212, 0.56, 0.9225], ["H", "2i", 0.0324, -0.011, 0.2829], ["H", "2i", 0.0863, 0.7189, 0.7451], ["H", "2i", 0.167, 0.3029, 0.9164], ["H", "2i", 0.3763, 0.4028, 0.3184], ["H", "2i", 0.4464, 0.8658, 0.7775], ["N", "2i", 0.3129, 0.9757, 0.933], ["N", "2i", 0.4464, 0.705, 0.9204], ["F", "2i", 0.0843, 0.2019, 0.4105], ["F", "2i", 0.0957, 0.4167, 0.7219], ["F", "2i", 0.2841, 0.3598, 0.5209], ["F", "2i", 0.3115, 0.8837, 0.5034], ["F", "2i", 0.504, 0.8216, 0.3036]], "relaxed_in": "r²SCAN+rVV10", "before_relaxation": {"source": "a measured one from the Crystallography Open Database", "space_group": "P-1", "cell": {"a": 6.799, "b": 8.219, "c": 13.376, "alpha": 82.31, "beta": 75.54, "gamma": 83.75}, "sites": [["C", "2i", 0.0011, 0.2235, 0.1843], ["C", "2i", 0.0147, 0.6605, 0.3272], ["C", "2i", 0.0261, 0.757, 0.484], ["C", "2i", 0.0346, 0.3094, 0.0865], ["C", "2i", 0.0695, 0.0581, 0.1991], ["C", "2i", 0.0777, 0.314, 0.5714], ["C", "2i", 0.1382, 0.2343, 0.9995], ["C", "2i", 0.1758, 0.9814, 0.1134], ["C", "2i", 0.2059, 0.0698, 0.0142], ["C", "2i", 0.2092, 0.7063, 0.2796], ["C", "2i", 0.2199, 0.8048, 0.4401], ["C", "2i", 0.2753, 0.8138, 0.0966], ["C", "2i", 0.3026, 0.684, 0.1669], ["C", "2i", 0.3107, 0.776, 0.3387], ["C", "2i", 0.3477, 0.829, 0.9838], ["C", "2i", 0.4042, 0.5264, 0.1483], ["C", "2i", 0.423, 0.3983, 0.2286], ["C", "2i", 0.487, 0.7385, 0.8148], ["C", "2i", 0.4894, 0.462, 0.0513], ["H", "2i", 0.013, 0.5803, 0.9212], ["H", "2i", 0.0442, 0.0005, 0.2651], ["H", "2i", 0.0685, 0.7231, 0.7586], ["H", "2i", 0.1614, 0.2923, 0.9336], ["H", "2i", 0.3803, 0.4072, 0.2995], ["H", "2i", 0.4579, 0.8395, 0.7788], ["N", "2i", 0.3124, 0.9731, 0.9356], ["N", "2i", 0.4451, 0.703, 0.9224], ["F", "2i", 0.0672, 0.2144, 0.4164], ["F", "2i", 0.0906, 0.4075, 0.7273], ["F", "2i", 0.2677, 0.3598, 0.5272], ["F", "2i", 0.3208, 0.8757, 0.4956], ["F", "2i", 0.4982, 0.8231, 0.2973]]}}, "values": {"formation_energy_eV_per_atom": -0.211, "energy_above_hull_meV_per_atom": 354, "cohesive_energy_eV_per_atom": 5.67, "band_gap_eV": 1.52, "gap_is_direct": false, "least_direct_gap_eV": 1.64, "density_g_per_cm3": 1.75, "volume_Å3_per_atom": 10.59, "magnetic_order": "none", "covalent_groups_of_non_metals_per_formula_unit": {"C38H12F10N4": 1}, "dimensions_of_bonding": 0, "is_polar": false, "nearest_neighbours_Å": {"C–H": 1.07, "C–N": 1.31, "C–F": 1.33, "C–C": 1.35}, "neighbours": {"C1, C4, C5, C7 and C17": "1 H at 1.08 Å and 2 C at 1.35 to 1.42 Å (C–C–C 108 to 121°)", "C2, C3, C6, C11 and C14": "1 F at 1.33 Å and 2 C at 1.39 Å", "C8, C10, C12, C13 and C16": "3 C at 1.37 to 1.49 Å", "C9 and C19": "1 N at 1.39 to 1.40 Å and 2 C at 1.39 to 1.43 Å", "C15": "2 N at 1.31 and 1.39 Å and 1 C at 1.46 Å", "C18": "1 H at 1.07 Å, 1 C at 1.35 Å and 1 N at 1.38 Å (C–C–N 109°)", "H1, H2, H3, H4, H5 and H6": "1 C at 1.07 to 1.08 Å", "N1": "2 C at 1.31 and 1.39 Å (106° apart)", "N2": "3 C (1 at 1.38, 1 at 1.39 and 1 at 1.40 Å)", "F1, F2, F3, F4 and F5": "1 C at 1.33 Å"}, "lowest_mixture_of_other_formulas": [{"formula": "C", "share_of_atoms": 0.582}, {"formula": "NH4(HF)3F", "space_group": "R3c", "share_of_atoms": 0.321, "formation_energy_eV_per_atom": -1.365, "structure_is_from": "the Materials Project"}, {"formula": "CF4", "space_group": "C2/c", "share_of_atoms": 0.061, "formation_energy_eV_per_atom": -2.036, "structure_is_from": "the Materials Project"}, {"formula": "N2", "space_group": "P4_2/mnm", "share_of_atoms": 0.036, "formation_energy_eV_per_atom": -0.047, "structure_is_from": "the Materials Project"}], "energy_above_that_mixture_meV_per_atom": 354}, "measured": ["Measured at 100 K: a = 6.799 Å, b = 8.219 Å, c = 13.376 Å, α = 82.31°, β = 75.54° and γ = 83.75° (Gadekar et al., Chemical communications (Cambridge, England), 2016; COD 7118838). The relaxed volume is 5.2% smaller. In the measured cell, the relaxed fractional coordinates put every atom but H within 0.16 Å of its measured place, and every H within 0.25 Å. A measured place of H is often rough, above all where it was found with X-rays, which hardly see H and put it too near the atom that it is bonded to."], "notes_on_the_results": {"notes": ["DFT reaches this structure both by itself and after a learned potential has taken the relaxation's first steps. No distortion of lower symmetry was looked for, except any that an order of spins or orbitals brings, so the crystal may be unstable against one.", "Its volume ends 5% smaller than in the measured structure from which it began. The calculation leaves out thermal and zero-point expansion.", "The strongest bonds, judged by their lengths, form separate C₃₈H₁₂N₄F₁₀ groups, and the shortest contact between those is H–H at 2.08 Å. Between atoms other than H it is C–F at 3.09 Å.", "No moments survive from a start with parallel spins.", "The band gap is indirect, from the zone-boundary point k = (0, 0.5, 0.5) to a point near k = (0.35, 0.23, 0.37). The least direct gap lies at a point near k = (0.12, −0.42, 0.21). Here k is in the reciprocal axes of the conventional cell.", "In our tests on crystals of molecules, so narrow a gap in r²SCAN+rVV10 was typically 25 to 40% narrower than HSE06's, which may itself be too narrow."]}, "run_times": {"relaxation_and_ground_state": ["The learned potential PET-MAD, first guess at the structure, which DFT may not use (64 atoms): 30 s on 4 vCPUs (Intel Xeon).", "r²SCAN+rVV10 single point, 2 runs (64 atoms, 18 k-points, spin-polarised): 20 to 24 s each on 16 vCPUs (AMD EPYC).", "r²SCAN+rVV10 relaxation, 4 runs (64 atoms): from 12 s (18 k-points, 2 steps) to 48 s (18 k-points, 13 steps) on 16 vCPUs, summing to 1.9 min.", "r²SCAN+rVV10 single point with band energies, 3 runs (64 atoms, 18 k-points): from 24 s (bands at 60 k-points) to 36 s (bands at 89 k-points) on 16 vCPUs (AMD EPYC), summing to 92 s.", "Together these used 69 vCPU-minutes."]}}